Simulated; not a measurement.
{"formula": "YBO3", "space_group": "R-3c", "property": "lattice thermal conductivity", "of": {"temperature_K": 600}, "method": {"name": "the phonons' Boltzmann equation with three-phonon, four-phonon and isotope scattering, and wave-like tunnelling between branches, on forces from r²SCAN", "program": "The DFT code, phono3py 4.13 and FourPhonon 1.3, with our own scripts for the force constants", "known_error": "In our test of r²SCAN near 300 K on 7 crystals with such strongly damped phonons, it was typically a factor of 1.4 from the measured value, and mostly too low."}, "notes": ["The crystal is taken as perfectly ordered, and any mixing of its elements on one kind of site, as in a solid solution, would usually lower the conductivity, and greatly if their masses differ widely.", "The conductivity is a mean over directions, for the perfect lattice as it is at 0 K, whether or not that survives to this temperature.", "The force constants were fitted to the forces in 96 randomly displaced supercells, with Born charges found by perturbation theory with r²SCAN.", "The strongest bonds set the cubic forces' share, which says little of a loosely held atom.", "The carriers' medians are weighted by the heat that each mode carries, and that of the free path needn't be the product of the other two. These medians follow whichever modes still carry the heat, so more scattering can raise them.", "Branches are counted from the lowest at each wavevector.", "The phonons' mesh has 1,089 wavevectors, and a listed mode's share of the heat is that of all its equivalent wavevectors together. The modes nearest Γ also stand for the longer waves that the mesh misses, so their shares, and those of the lowest frequencies, depend on the mesh. The four-phonon rates are sampled at random, so the lifetime and share of a mode that is scattered mostly that way can be far off.", "Tunnelling between branches is in the conductivity, and is left out of the shares of the heat and of the medians.", "Wavevectors q are in the reciprocal axes of the conventional cell.", "The remaining notes are on the crystal's structure and ground state.", "The gap in r²SCAN is typically 20 to 30% too narrow, by our tests."], "caution": "Some of these results are doubtful; see the notes after them.", "structure": {"cell": {"a": 4.975, "c": 16.631}, "sites": [["Y", "6b", 0, 0, 0], ["B", "6a", 0, 0, 0.25], ["O", "18e", 0.277, 0, 0.25]], "relaxed_in": "r²SCAN", "starting_structure": "a calculated one from the Alexandria database"}, "values": {"conductivity_W_per_m_K": 3.3, "conductivity_by_axis_W_per_m_K": {"a": 3.4, "b": 3.4, "c": 3.2}, "isotopically_pure_conductivity_W_per_m_K": 3.4, "conductivity_in_100_nm_grains_W_per_m_K": 2.9, "conductivity_by_axis_within_one_100_nm_grain_W_per_m_K": {"a": 3.0, "b": 3.0, "c": 2.6}, "frequency_below_which_heat_is_carried_in_100_nm_grains_cm-1": {"50%": 96, "90%": 245}, "percent_of_heat_by_the_lowest_three_branches_in_100_nm_grains": 62, "lattice_thermal_diffusivity_mm2_per_s": 1.1, "isochoric_heat_capacity_MJ_per_m3_K": 2.98, "heat_carriers": {"median_free_path_nm": 6.7, "median_speed_km_per_s": 3.3, "median_lifetime_ps": 2.0, "percent_of_heat_capacity_that_carries_half_the_heat": 1.5}, "frequency_below_which_heat_is_carried_cm-1": {"50%": 83, "90%": 224}, "percent_of_heat_by_frequency_cm-1": {"0 to 50": 23, "50 to 100": 37, "100 to 150": 17, "150 to 200": 11, "200 to 250": 4, "250 to 300": 1, "300 to 350": 1, "350 to 400": 1, "400 to 450": 1, "over 450": 4}, "percent_of_heat_by_branch": {"1": 22, "2": 23, "3": 23, "4": 6, "5": 5, "6": 3, "7 to 30": 19}, "modes_that_carry_the_most_heat": [{"branch": 3, "at": "q = (1/11, 0, 0)", "equivalent_wavevectors": 6, "frequency_cm-1": 57, "speed_km_per_s": 7.9, "lifetime_ps": 5.9, "percent_of_heat": 4.4}, {"branch": 3, "at": "q = (0, 0, 1/3)", "equivalent_wavevectors": 2, "frequency_cm-1": 42, "speed_km_per_s": 6.3, "lifetime_ps": 27, "percent_of_heat": 4.4}, {"branch": 2, "at": "q = (1/11, 0, 0)", "equivalent_wavevectors": 6, "frequency_cm-1": 29, "speed_km_per_s": 4.3, "lifetime_ps": 17, "percent_of_heat": 3.8}, {"branch": 1, "at": "q = (1/11, 0, 0)", "equivalent_wavevectors": 6, "frequency_cm-1": 26, "speed_km_per_s": 3.8, "lifetime_ps": 16, "percent_of_heat": 2.8}, {"branch": 1, "at": "q = (0, 1/11, 1/3)", "equivalent_wavevectors": 6, "frequency_cm-1": 35, "speed_km_per_s": 3.8, "lifetime_ps": 17, "percent_of_heat": 2.5}, {"branch": 2, "at": "q = (1/11, 0, 1/3)", "equivalent_wavevectors": 6, "frequency_cm-1": 32, "speed_km_per_s": 3.1, "lifetime_ps": 21, "percent_of_heat": 2.1}, {"branch": 3, "at": "q = (1/11, 0, 1/3)", "equivalent_wavevectors": 6, "frequency_cm-1": 74, "speed_km_per_s": 7.1, "lifetime_ps": 3.6, "percent_of_heat": 1.9}, {"branch": 3, "at": "q = (0, 1/11, 1/3)", "equivalent_wavevectors": 6, "frequency_cm-1": 65, "speed_km_per_s": 6.2, "lifetime_ps": 4.3, "percent_of_heat": 1.8}], "heat_capacity_weighted_anharmonic_linewidth_percent_of_frequency": 4.3, "cubic_forces_at_classical_thermal_displacements_percent_of_harmonic": 20, "four_phonon_percent_of_heat_carrying_phonons_scattering": 16, "tunnelling_percent_of_conductivity": 15}, "ground_state": {"method": "r²SCAN", "program": "dft", "energy_above_hull_meV_per_atom": 32, "magnetic_order": "none"}, "notes_on_the_results": {"notes": ["The conductivity would be 18% higher without four-phonon scattering, and unchanged in the relaxation-time approximation.", "Our own correction for the longest sound waves, which phono3py's mesh samples poorly, gives 10% of the conductivity.", "The grains' walls are taken to scatter every phonon. The conductivity in grains includes 0.49 W/(m K) of tunnelling, which was calculated again with the walls' scattering added to the modes' widths. The values by axis within one grain include tunnelling.", "Tunnelling isn't calculated again for the mean values without four-phonon scattering and with one isotope of each element, but is held at 0.49 W/(m K).", "By the fitted force constants, the lowest optical mode at Γ is 109 cm⁻¹, with 56% of its kinetic energy on O and 42% on Y; and the lowest mode of the waves that double the cell, at q = (0, 1/2, 1), is 34 cm⁻¹, moving the atoms mostly perpendicular to c, with 77% of its kinetic energy on Y and 22% on O. Under 40 cm⁻¹ the fit can be off by tens of cm⁻¹, and can hide a weak instability. A mode can be low because its atoms are heavy, so these shares needn't show which atom is held most loosely.", "At 600 K its phonons are strongly damped. Heat then also shifts their frequencies, which is left out, and can change the value by a third or more.", "A separate calculation of its harmonic spectrum, by frozen waves, found no imaginary mode at its own wavevectors.", "The remaining notes are on the crystal's structure and ground state.", "The crystal lies 32 meV per atom above another structure of this formula, one from the Materials Project in space group Cmcm."]}, "run_times": {"this_property": ["Drawing of randomly displaced supercells: 1 s on 4 vCPUs (Intel Xeon).", "r²SCAN single point, 98 runs: from 7 s (30 atoms, 2×2×2 k-mesh) to 32 s (50 atoms, 2×2×2 k-mesh) on 4 vCPUs (Intel Xeon), summing to 25 min.", "r²SCAN single point, 2 runs (50 atoms, 12 k-points): 5 to 13 s each on 16 vCPUs.", "r²SCAN DFPT permittivity and Born charges with their ground state (10 atoms, 108 k-points, further k-points of its own for the field's response): 8 s on 16 vCPUs (Intel Xeon).", "phono3py and FourPhonon, phonon Boltzmann transport with three-phonon scattering and randomly sampled four-phonon processes, after a fit of force constants to given forces (10 atoms, 1,089 three-phonon q-points): 3.8 min on 16 vCPUs (Intel Xeon).", "Together these used 2.8 vCPU-hours."]}}